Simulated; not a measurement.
{"formula": "C2O2N2Br2", "space_group": "P2_12_12_1", "property": "orbital make-up of the electronic states", "method": {"name": "r²SCAN+rVV10, with Löwdin's projections of the states", "program": "our DFT code", "known_error": "In our tests on 61 crystals, our DFT code and VASP agreed within 0.05 eV on a centre and 1 point on a share nine times in ten, but another choice of orbitals often changes a share by 10 to 60% of itself, and typically moves a centre by 0.1 eV, or by 0.3 for an early metal's d and 0.7 for a metal's p."}, "notes": ["Our DFT code projects the states on free atoms' orbitals, made orthogonal by Löwdin's method, and our own script averages over energy, so counts and shares are approximate.", "A shell's centre is the mean energy of the middle 80% of its filled states, over all its element's atoms, and its marks are the means around their 10% and 90% points. Its count includes its share of the bonds, so a formally empty shell has one too.", "Energies are from the valence-band top, and states are counted down to −12 eV. A shell may have gaps between its marks, so its centre is a mean and needn't be a level. Weight in a distant band can pull a mark far out, and the centre too.", "The shares of the highest filled and the lowest empty state are means over any states that are degenerate with them. Those within 0.3 eV can differ, since a flatter band nearby can outweigh that state.", "The rest of the states lies in shells that aren't named, such as most elements' outer s, or in no orbital, as between the atoms.", "These states are calculated without spin–orbit coupling, which would split Br 4p.", "The remaining notes are on the crystal's structure and ground state.", "In a crystal of molecules, the gap in r²SCAN+rVV10 was typically 35 to 45% narrower than by G₀W₀ in our tests."], "caution": "Some of these results are doubtful; see the notes after them.", "values": {"filled_shells": {"C 2p": {"electrons_per_atom": 2.4, "centre_eV": -5.84, "lower_mark_eV": -10.8, "upper_mark_eV": -1.2}, "O 2p": {"electrons_per_atom": 4.2, "centre_eV": -4.66, "lower_mark_eV": -9.4, "upper_mark_eV": -0.8}, "N 2p": {"electrons_per_atom": 2.8, "centre_eV": -5.66, "lower_mark_eV": -11.0, "upper_mark_eV": -0.8}, "Br 4p": {"electrons_per_atom": 4.9, "centre_eV": -2.61, "lower_mark_eV": -6.2, "upper_mark_eV": -0.9}}, "shares_within_0.3_eV_of_the_valence_band_top_percent": {"O 2p": 38, "N 2p": 25, "Br 4p": 21, "C 2p": 14, "the rest": 1}, "shares_within_0.3_eV_of_the_conduction_band_bottom_percent": {"N 2p": 46, "O 2p": 25, "C 2p": 20, "Br 4p": 4, "the rest": 5}, "shares_of_the_highest_filled_state_percent": {"O 2p": 38, "N 2p": 25, "Br 4p": 21, "C 2p": 15, "the rest": 1}, "shares_of_the_lowest_empty_state_percent": {"N 2p": 47, "O 2p": 24, "C 2p": 21, "Br 4p": 5, "the rest": 4}}, "structure": {"cell": {"a": 5.803, "b": 7.8, "c": 12.69}, "sites": [["C", "4a", 0.0282, 0.0889, 0.0981], ["C", "4a", 0.1685, 0.1975, 0.16], ["O", "4a", 0.1033, 0.8425, 0.425], ["O", "4a", 0.148, 0.498, 0.1757], ["N", "4a", 0.0915, 0.3555, 0.1457], ["N", "4a", 0.1311, 0.6737, 0.4518], ["Br", "4a", 0.0612, 0.8543, 0.0864], ["Br", "4a", 0.0787, 0.8552, 0.7403]], "relaxed_in": "r²SCAN+rVV10", "starting_structure": "a measured one from the Crystallography Open Database"}, "ground_state": {"method": "r²SCAN+rVV10", "program": "our DFT code", "energy_above_hull_meV_per_atom": 750, "magnetic_order": "none"}, "notes_on_the_results": {"notes": ["What a shell has below the lowest energy that is counted, as in the 2s bands of N, O and F, is left out, so its count can be short. That limit may run through a band here, so the marks and centres of C 2p and N 2p may depend on it."]}, "run_times": {"this_property": ["Our DFT code, r²SCAN+rVV10 single point with density of states (32 atoms, 60 k-points, 350-point k-mesh for the density of states): 95 s on 16 vCPUs (AMD EPYC)."]}}